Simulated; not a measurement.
{"formula": "SrTiO3", "space_group": "Pm-3m", "property": "the elastic constants, and the bulk, shear and Young's moduli", "method": {"name": "small strains, starting from the crystal as relaxed in RPBE", "program": "our DFT code", "run_in": "RPBE", "as_run": ["Our DFT code strained the relaxed crystal, in RPBE."], "in_general": "The cell is strained slightly along each independent direction, its atoms are relaxed, and the elastic constants are read from the stresses, in the ground state's own method and magnetic order. The moduli are Hill's means for a dense polycrystal at 0 K. They say how a perfect crystal gives at first, and nothing of when it yields or breaks. Our DFT code, VASP or ABINIT gives the forces and stresses, and our own scripts fit the constants to them. Outside our DFT code they also relax the atoms, and they correct VASP's stress for its cutoff."}, "notes": ["Our DFT code strained the relaxed crystal, in RPBE."], "structure": {"cell": {"a": 3.972}, "sites": [["Sr", "1a", 0, 0, 0], ["Ti", "1b", 0.5, 0.5, 0.5], ["O", "3c", 0, 0.5, 0.5]], "relaxed_in": "RPBE", "starting_structure": "a measured one from the Crystallography Open Database"}, "values": {"bulk_modulus_in_GPa": 157, "shear_modulus_in_GPa": 102, "Young's_modulus_in_GPa": 251}, "notes_on_the_results": {"notes": ["Elastic constants in GPa (atoms relaxed under strains of about 1%): C₁₁ = 285, C₁₂ = 92.5, C₄₄ = 106.", "A polycrystal, by Hill's mean: bulk modulus 157 GPa, shear modulus 102 GPa, Young's modulus 251 GPa, Poisson's ratio 0.23."]}, "run_times": {"this_calculation": ["Our DFT code, RPBE relaxation in a fixed cell for the elastic constants, 2 runs (5 atoms, 250 k-points, 1 step): 3 to 4 s each on 4 vCPUs (Intel Xeon)."]}}